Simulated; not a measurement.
{"formula": "HfTi2N", "space_group": "Cmmm", "property": "electron–phonon coupling and superconductivity", "method": {"name": "Harmonic phonons and their coupling to the electrons by linear response in r²SCAN, without spin–orbit coupling, and then the isotropic Eliashberg equations, with an assumed μ* of 0.13, the conventional value (arXiv:cond-mat/9604124), which we take at the phonons' root mean square energy", "program": "dft", "known_error": "In our tests on 39 superconductors it gave 0.3 to 5.5 times the measured transition temperature, and typically 1.3 times, on 20 its λ was typically 1.5 times the value inferred from experiment, and a few metals that hardly superconduct, or don't, got transitions of up to 12 K."}, "notes": ["The mesh of phonons stands for a supercell 12 Å wide. The electrons' smearing of 0.4 eV, with which the phonons were calculated, can hide a weak charge-density wave. For the sums over the Fermi surface, the phonons and their coupling were interpolated onto a much denser mesh.", "With an eighth of the points on the mesh for the Fermi surface, λ comes out within 1%. The full mesh's density of states is within 3% of the converged one. The phonons' own mesh wasn't refined. At q = (0.5, 0.5, 0) and q = (0.5, 0.5, 0.5) in the reciprocal axes of the cell that is given, where a distortion would double the primitive cell, the phonons are merely interpolated, so an instability there could be missed.", "A transition temperature of zero means that none was found down to 0.1 K."], "values": {"electron_phonon_coupling_lambda": 0.24, "lambda_by_the_element_that_moves": {"Hf": 0.09, "Ti": 0.11, "N": 0.04}, "three_lowest_branches_share_of_lambda_percent": 38, "most_strongly_coupled_share_of_the_zone_that_gives_half_of_lambda_percent": 40, "superconducting_temperature_K": 0.0, "superconducting_temperature_at_other_mu_star_K": {"0.10": 0, "0.16": 0}, "superconducting_temperature_anisotropic_K": 0.0, "sommerfeld_coefficient_with_phonon_enhancement_mJ_per_K2_per_mol_of_formula_units": 4.5, "states_of_both_spins_at_fermi_level_per_eV_per_atom": 0.39, "plasma_energy_eV": 3.6, "root_mean_square_fermi_speed_1e6_m_per_s": 0.44, "coupling_weighted_logarithmic_mean_phonon_energy_meV": 26, "coupling_weighted_root_mean_square_phonon_energy_meV": 37, "lambda_times_mean_square_phonon_energy_meV2": 320, "phonon_energy_below_which_half_of_lambda_lies_meV": 28, "highest_phonon_energy_meV": 81}, "structure": {"cell": {"a": 4.6, "b": 8.459, "c": 3.047}, "sites": [["Hf", "2a", 0, 0, 0], ["Ti", "4j", 0, 0.3385, 0.5], ["N", "2b", 0.5, 0, 0]], "relaxed_in": "r²SCAN", "starting_structure": "a calculated one, made by putting other elements into a structure from the Materials Project or the Crystallography Open Database and relaxing it with the learned potential PET-OMat"}, "ground_state": {"method": "r²SCAN", "program": "dft", "energy_above_hull_meV_per_atom": 0, "magnetic_order": "none"}, "run_times": {"this_property": ["r²SCAN single point (4 atoms, 150 k-points): 6 s on 4 vCPUs (AMD EPYC).", "r²SCAN relaxation, 2 runs (4 atoms, 4 steps): 12 s (648 k-points) and 23 s (3,672 k-points) on 4 vCPUs.", "r²SCAN DFPT electron–phonon coupling with its ground state, Boltzmann resistivity and Eliashberg equations (4 atoms, 864 k-points, 32-point q-mesh, 16,384-point fine k- and q-mesh): 13 min on 60 vCPUs (Intel Xeon).", "Together these used 13 vCPU-hours."]}}